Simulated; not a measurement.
{"formula": "ScZr2Al2", "space_group": "P4/mbm", "property": "electric field gradients and quadrupole couplings", "method": {"name": "r²SCAN", "program": "dft", "known_error": "In our tests on 74 crystals, none a known magnet or with a U, 83 quadrupole couplings lay typically 10% from the measured ones, but small ones can be far off, and in four salts with nearly degenerate d orbitals Fe's Mössbauer splittings were mostly 1.6 to 3 times too large."}, "notes": ["The gradients are for atoms at rest. Vzz is the tensor's principal value of largest size. A coupling is the size of eQVzz/h, for the isotope's tabulated quadrupole moment Q (Stone, IAEA, INDC(NDS)-0833, 2021).", "The gradients are those of the magnetic state, whose order, uneven filling of the orbitals or slight distortion can give a site a gradient or an asymmetry that the structure's symmetry forbids. Where it makes a site's atoms differ, the largest is given. An NQR line leaves out the hyperfine field of that order, which would split it."], "caution": "Some of these results are doubtful; see the notes after them.", "values": {"sites": {"Sc": {"Vzz_1e21_V_per_m2": 1.89, "asymmetry": 0.0, "isotope": "45Sc", "quadrupole_coupling_size_MHz": 10.1, "highest_NQR_line_MHz": 2.16}, "Zr": {"Vzz_1e21_V_per_m2": -9.77, "asymmetry": 0.66, "isotope": "91Zr", "quadrupole_coupling_size_MHz": 41.6, "highest_NQR_line_MHz": 11.6}, "Al": {"Vzz_1e21_V_per_m2": 1.8, "asymmetry": 0.04, "Vzz_axis": "along c", "isotope": "27Al", "quadrupole_coupling_size_MHz": 6.4, "highest_NQR_line_MHz": 1.92}}}, "structure": {"cell": {"a": 7.689, "c": 3.518}, "sites": [["Sc", "2a", 0, 0, 0], ["Zr", "4h", 0.1758, 0.6758, 0.5], ["Al", "4g", 0.3788, 0.8788, 0]], "relaxed_in": "r²SCAN", "starting_structure": "a calculated one from the Alexandria database"}, "ground_state": {"method": "r²SCAN", "program": "dft", "energy_above_hull_meV_per_atom": 61, "magnetic_order": "ferromagnetic", "kind_of_order_is_decided_in_this_method": false}, "notes_on_the_results": {"notes": ["By Löwdin's projections, Al's p orbital along the axis of Vzz holds 0.79 electrons, and the two across it 0.90 each on average. These counts move charge from anions to cations, so they compare only between sites with like neighbours, and to about 0.03 electron. In our tests an imbalance of under 0.2 electron followed the gradient poorly.", "At Sc and Zr, a coarser mesh of k-points may change the gradient by up to a quarter, or by 0.04 × 10²¹ V/m² where it is small.", "The remaining notes are on the crystal's structure and ground state.", "The magnetic order is undecided, since the lowest states are too close to rank with confidence. DFT often gives a metal weak moments that the real one lacks, so this one's may not be real."]}, "run_times": {"this_property": ["r²SCAN single point with electric field gradients, 2 runs (10 atoms, spin-polarised): 48 s (882 k-points) and 60 s (1,944 k-points) on 16 vCPUs (Intel Xeon).", "r²SCAN single point (10 atoms, 448 k-points, spin-polarised): 37 s on 16 vCPUs (Intel Xeon).", "Together these used 39 vCPU-minutes."]}}